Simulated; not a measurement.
{"material": "amorphous Fe₈₃B₁₇", "nominal_atomic_percent": {"B": 17.0, "Fe": 83.0}, "how_its_cells_were_made": "The learned potential PET-OMat-S 1.0 cooled 4 melts of about 100 atoms (starting temperature 2400 to 2600 K) at 67 to 71 K/ps, with its pressure corrected to DFT's, to 45% of their starting temperature, and then to 300 K in a few ps. VASP, in r²SCAN at one k-point, with collinear spin from a ferromagnetic start, then relaxed each glass's atoms and volume at 0 K. So fast a quench leaves more disorder than a real glass has, and the composition may really crystallise or unmix.", "cell": "Number 1 of 4. One cell's values scatter about the glass's.", "atoms_in_the_cell": {"B": 18, "Fe": 86}, "structure": {"method": "A learned potential's quench, relaxed in r²SCAN by VASP.", "cubic_cell_side_angstrom": 10.385, "positions_angstrom": {"B": [[7.7, 3.24, 5.74], [10.07, 0.8, 3.01], [8.21, 2.48, 8.71], [8.2, 8.72, 7.92], [5.09, 2.21, 9.05], [2.89, 2.74, 2.06], [7.94, 10.15, 0.34], [9.86, 6.62, 9.76], [6.47, 1.6, 3.38], [2.93, 5.1, 9.98], [3.06, 1.36, 0.86], [2.55, 9.89, 4.7], [0.06, 3.29, 0.6], [9.54, 4.89, 3.27], [7.85, 8.12, 4.34], [4.98, 0.76, 3.97], [2.62, 8.05, 2.24], [10.19, 8.23, 2.26]], "Fe": [[9.45, 2.59, 2.47], [6.06, 1.89, 5.39], [1.4, 0.38, 9.83], [0.34, 2.35, 8.83], [5.6, 5.27, 7.49], [8.86, 5.05, 5.31], [3.0, 9.64, 1.05], [7.73, 6.03, 3.33], [0.37, 6.91, 6.17], [4.18, 9.24, 3.15], [3.54, 1.4, 5.45], [3.73, 6.55, 8.42], [7.59, 3.46, 3.68], [1.3, 9.46, 2.95], [7.9, 0.68, 2.21], [9.78, 7.17, 4.02], [9.88, 10.04, 1.16], [8.48, 1.26, 4.69], [1.23, 6.53, 8.55], [9.16, 2.68, 6.99], [10.33, 0.66, 6.73], [6.09, 9.41, 1.2], [9.55, 4.38, 9.3], [4.79, 8.12, 10.11], [2.11, 3.15, 0.09], [1.08, 1.05, 4.59], [5.87, 7.44, 3.88], [1.58, 2.67, 6.48], [5.81, 4.9, 2.28], [8.07, 8.42, 2.27], [1.08, 1.56, 1.65], [0.91, 5.33, 0.31], [8.9, 2.0, 0.21], [6.4, 2.86, 7.52], [4.51, 8.9, 7.81], [4.55, 2.96, 0.57], [2.49, 7.98, 6.78], [4.76, 7.04, 6.06], [0.7, 8.14, 0.34], [2.34, 0.01, 7.12], [6.63, 9.56, 9.05], [5.13, 0.8, 7.45], [9.39, 9.54, 3.8], [0.81, 9.1, 5.45], [9.08, 6.74, 7.82], [5.05, 5.63, 10.33], [6.41, 7.3, 8.36], [4.34, 7.02, 2.12], [4.35, 0.26, 9.75], [1.29, 6.57, 2.52], [7.88, 4.69, 7.49], [6.63, 6.94, 1.19], [0.95, 4.04, 2.34], [4.74, 2.98, 3.47], [10.11, 3.12, 4.75], [8.49, 4.41, 1.3], [0.2, 8.77, 8.06], [4.43, 9.51, 5.46], [6.79, 3.78, 9.74], [0.14, 4.66, 6.98], [6.74, 9.93, 4.06], [9.15, 0.23, 8.97], [1.98, 4.23, 8.33], [5.07, 0.97, 1.86], [7.68, 0.72, 7.1], [6.7, 1.33, 9.87], [6.76, 2.73, 1.59], [2.62, 5.53, 6.35], [1.03, 5.24, 4.54], [6.53, 9.04, 6.42], [4.17, 3.58, 6.2], [3.93, 5.38, 4.1], [9.39, 6.53, 1.43], [2.65, 7.54, 4.38], [2.77, 6.96, 0.39], [8.51, 8.27, 9.95], [3.04, 1.91, 8.38], [6.19, 4.76, 5.16], [8.91, 9.02, 6.03], [2.52, 8.75, 9.11], [3.22, 4.78, 1.8], [7.45, 6.85, 5.96], [4.25, 3.98, 8.82], [2.39, 3.24, 4.12], [7.77, 5.94, 9.79], [3.03, 0.94, 3.1]]}}, "density": {"method": "The volume that VASP's r²SCAN gave after the learned potential's quench.", "known_error": "Against 31 measured amorphous metals it was 3% high on average, and its root-mean-square error in a change was 9%.", "g_per_cm3": 7.41}}